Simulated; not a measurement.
{"formula": "HgZnSe2", "space_group": "I-42d", "property": "point defect", "of": {"defect": "interstitial H"}, "method": {"name": "DD-RSH-CAM supercell at one k-point, with the atoms held where r²SCAN+rVV10 left them after a search in PBEsol, and corrected for its size", "program": "VASP 6.6.1, with our DFT code for the band gap and the permittivities, and pydefect 0.10.1 for the correction", "known_error": "Hydrogen's levels were 0.13 eV from measured ones on average in eight semiconductors."}, "notes": ["Only its likeliest places were calculated, so a lower one may have been missed. Only the nearest neighbours are listed, so longer bonds may be left out.", "A shallow level's depth isn't the hybrid's own, since the model takes its mass and permittivity from the study in r²SCAN."], "caution": "Some of these results are doubtful; see the notes after them.", "values": {"host_band_gap_eV": 1.36, "stable_charges": [1, 0], "transition_levels": [{"charges": "+1/0", "above_valence_band_eV": 1.36, "below_conduction_band_eV": 0.0, "kind": "shallow donor"}]}, "structure": {"cell": {"a": 5.914, "c": 11.631}, "sites": [["Hg", "4a", 0, 0, 0], ["Zn", "4b", 0, 0, 0.5], ["Se", "8d", 0.2815, 0.25, 0.125]], "relaxed_in": "r²SCAN+rVV10", "starting_structure": "a calculated one from the Alexandria database"}, "ground_state": {"method": "r²SCAN+rVV10", "program": "our DFT code", "energy_above_hull_meV_per_atom": 17, "magnetic_order": "none"}, "notes_on_the_results": {"notes": ["Those differ slightly, which adds to the error of any difference between the runs, and can by itself fail a check.", "Charges from +1 to −1 were calculated, in a supercell of 48 atoms whose images lie 11.0 Å apart. There, at one mean-value k-point, away from Γ, VASP relaxed ten defect structures with PBEsol, and then, with r²SCAN+rVV10, the best at each charge that the defect held. A relaxation stops, often at its first step in the second functional, once it is predicted to gain under 4 meV more in the first or 8 meV in the second, and that gain is counted. One that runs out of steps may have up to 50 meV left. The size correction (after Kumagai and Oba) uses a static permittivity of 14.5 to 17.3 by axis, from our DFT code's perturbation theory with r²SCAN. That functional gives this crystal a direct gap of only 0.48 eV, so the permittivity is a rough one, from a coarse k-mesh that avoids the points of high symmetry.", "VASP then ran DD-RSH-CAM on three of the defect's structures and on the perfect cell, with the atoms held. Those are the states that were stable in r²SCAN or might become so, and the hybrid hasn't tested any other charge. The valence-band top is the perfect cell's highest level, moved by r²SCAN's step from its k-point to the true top, and the gap of 1.4 eV is DD-RSH-CAM's by our DFT code. These values leave out spin–orbit coupling, which narrows the ground state's gap by 0.08 eV. DD-RSH-CAM's share of exact exchange falls from 100% at short range to 11% at long range, which is the inverse of the crystal's electronic permittivity, and is half way between at 0.4 Å.", "As the Fermi level rises through the gap, the defect's charge goes from +1 to 0. (+1/0) is shallow: no deeper state of its electron was found, and a hydrogen-like model with a calculated band mass of 0.076 free-electron masses binds it by under 0.01 eV. No negative state was found to be stable in the gap.", "Counting from the valence-band top, the study from r²SCAN+rVV10's energies, in HSE06's gap of 1.0 eV, has (+1/0) shallow, under 0.01 eV from the conduction-band bottom by a hydrogen-like model.", "At a charge of +1, it has 1 Se at 1.49 Å, and one Hg atom has moved 0.8 Å away from it.", "In DD-RSH-CAM some of the charge is in a band at a charge of 0, so that state is left out.", "These further numbers aren't settled. A state at a charge of 0 isn't counted, since some of the charge is in a band. If it is counted, then by DD-RSH-CAM's own states, at +1, 0 and −1, (+1/0) lies 0.92 eV inside the conduction band. The energy of so spread an electron depends on the cell. At its one k-point, the perfect crystal's lowest empty level lies 1.25 eV above the conduction-band bottom, and the electron gains up to 0.19 eV by exchange with itself.", "The remaining notes are on the crystal's structure and ground state.", "Only estimates put some other structures of this formula higher, so one may still be lower. They rest partly on a stored DFT result in our DFT code's r²SCAN, shifted by a fit to the scale of our DFT code's r²SCAN+rVV10, and partly on a structure that a learned potential relaxed, and DFT didn't.", "In r²SCAN+rVV10, a gap as narrow as this crystal's is often half the real one, or less."]}, "run_times": {"this_property": ["Our DFT code, r²SCAN DFPT permittivity and Born charges with their ground state (8 atoms, 200 k-points, further k-points of its own for the field's response): 44 s on 16 vCPUs (AMD EPYC).", "Our DFT code, RPA@r²SCAN dielectric matrix at one q-point with its ground state (8 atoms, 4 k-points, 848 empty bands, 150 eV screening cutoff): 35 s on 16 vCPUs (Intel Xeon).", "Our DFT code, DD-RSH-CAM single point (8 atoms, 75 k-points): 1.7 min on 16 vCPUs (Intel Xeon).", "Our DFT code, r²SCAN single point, 2 runs (8 atoms): 8 s (75 k-points) and 15 s (200 k-points) on 4 vCPUs (AMD EPYC).", "Our DFT code, r²SCAN single point with band energies, 2 runs (8 atoms, 147 k-points): 8 s (bands at 3 k-points) and 23 s (bands at 70 k-points) on 4 vCPUs (AMD EPYC).", "Our DFT code, HSE06 single point (8 atoms, 75 k-points): 44 s on 16 vCPUs (Intel Xeon).", "Our DFT code, r²SCAN single point with band energies (8 atoms, 5×5×5 k-mesh, bands at 4 k-points): 14 s on 4 vCPUs (Intel Xeon).", "Our DFT code, r²SCAN DFPT permittivity and Born charges with their ground state (8 atoms, 75 k-points): 23 min on 4 vCPUs (Intel Xeon).", "Our DFT code, r²SCAN DFPT Γ-point phonons with their ground state (8 atoms, 75 k-points): 12 min on 16 vCPUs (Intel Xeon).", "pydefect, finite-size charge corrections, 12 runs: 2 to 8 s each on 4 vCPUs (AMD EPYC), summing to 32 s.", "Its runs, timed or not, include those on the perfect crystal, and the semilocal search for the defect's structures."]}}